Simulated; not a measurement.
{"formula": "CaAgBiTe3", "space_group": "P2_1/m", "property": "orbital make-up of the electronic states", "method": {"name": "r²SCAN+rVV10, with Löwdin's projections of the states", "program": "our DFT code", "known_error": "In our tests on 61 crystals, our DFT code and VASP agreed within 0.05 eV on a centre and 1 point on a share nine times in ten, but another choice of orbitals often changes a share by 10 to 60% of itself, and typically moves a centre by 0.1 eV, or by 0.3 for an early metal's d and 0.7 for a metal's p."}, "notes": ["Our DFT code projects the states on free atoms' orbitals, made orthogonal by Löwdin's method, and our own script averages over energy, so counts and shares are approximate.", "A shell's centre is the mean energy of the middle 80% of its filled states, over all its element's atoms, and its marks are the means around their 10% and 90% points. Its count includes its share of the bonds, so a formally empty shell has one too.", "Energies are from the valence-band top, and states are counted down to −12 eV, or −17 for Bi 6s, Bi 6p, Te 5s and Te 5p. A shell may have gaps between its marks, so its centre is a mean and needn't be a level. Weight in a distant band can pull a mark far out, and the centre too.", "The shares of the highest filled and the lowest empty state are means over any states that are degenerate with them. Those within 0.3 eV can differ, since a flatter band nearby can outweigh that state.", "The rest of the states lies in shells that aren't named, such as most elements' outer s, or in no orbital, as between the atoms. Most metals' empty p shells aren't projected on, so their neighbours' counts and shares take in part of that weight.", "The empty d shell of Ca is projected on for the shares, and not for the counts.", "The d shell of Ca is wide enough to take in part of the neighbours' states, so its weight in the filled states can be too high.", "These states are calculated without spin–orbit coupling, which would split Bi 6p and Te 5p, and could mix or swap the make-up of the band edges.", "The remaining notes are on the crystal's structure and ground state.", "The ground state's two gaps alone don't show whether spin–orbit coupling has inverted the bands.", "r²SCAN+rVV10 puts Cu's and Ag's filled d levels too high, so such a compound's gap is typically 0.6 to 1.1 eV too narrow, and can close.", "With spin–orbit coupling a gap in r²SCAN+rVV10 is usually too narrow, unless the bands are inverted, so it needn't be nearer the real one than the gap without."], "structure": {"cell": {"a": 8.813, "b": 4.363, "c": 9.788, "beta": 101.76}, "sites": [["Ag", "2e", 0.076, 0.25, 0.0784], ["Ca", "2e", 0.1798, 0.25, 0.7581], ["Bi", "2e", 0.6705, 0.25, 0.6613], ["Te", "2e", 0.0892, 0.25, 0.3765], ["Te", "2e", 0.5862, 0.25, 0.3394], ["Te", "2e", 0.7392, 0.25, 0.9926]], "relaxed_in": "r²SCAN+rVV10", "starting_structure": "a calculated one from the Alexandria database"}, "values": {"filled_shells": {"Ag 4d": {"electrons_per_atom": 9.9, "centre_eV": -4.22, "lower_mark_eV": -5.0, "upper_mark_eV": -2.6}, "Bi 6s": {"electrons_per_atom": 2.0, "centre_eV": -10.9, "lower_mark_eV": -13.0, "upper_mark_eV": -4.4}, "Bi 6p": {"electrons_per_atom": 2.5, "centre_eV": null, "lower_mark_eV": null, "upper_mark_eV": -1.9}, "Te 5s": {"electrons_per_atom": 1.9, "centre_eV": -10.84, "lower_mark_eV": -12.1, "upper_mark_eV": -7.9}, "Te 5p": {"electrons_per_atom": 4.8, "centre_eV": -2.32, "lower_mark_eV": -4.6, "upper_mark_eV": -0.7}}, "shares_within_0.3_eV_of_the_valence_band_top_percent": {"Te 5p": 78, "Ag 4d": 13, "Ca 3d": 7, "the rest": 2}, "shares_within_0.3_eV_of_the_conduction_band_bottom_percent": {"Bi 6p": 55, "Te 5p": 21, "Ca 3d": 8, "Te 5s": 7, "the rest": 9}, "shares_of_the_highest_filled_state_percent": {"Te 5p": 79, "Ag 4d": 13, "Ca 3d": 7, "the rest": 1}, "shares_of_the_lowest_empty_state_percent": {"Bi 6p": 58, "Te 5p": 17, "Te 5s": 13, "Ca 3d": 2, "the rest": 10}}, "ground_state": {"method": "r²SCAN+rVV10", "program": "our DFT code", "energy_above_hull_meV_per_atom": 64, "magnetic_order": "none"}, "notes_on_the_results": {"notes": ["Part of Bi 6p lies far down, among the s bands, which pull its lower mark down to −9.6 eV, and can pull its centre too, which comes out at −4.04 eV, so neither is given as a value."]}, "run_times": {"this_property": ["Our DFT code, r²SCAN+rVV10 single point with density of states, 2 runs (12 atoms, 54 k-points, 546-point k-mesh for the density of states): 35 to 50 s each on 16 vCPUs (AMD EPYC).", "Of these, the runs added for the analysis of the shells (methods run: r²SCAN+rVV10) used 9.3 vCPU-minutes.", "Of these, the runs added for the analysis of the band edges (methods run: r²SCAN+rVV10) used 13 vCPU-minutes.", "A calculation may also rest on runs that weren't added for it."]}}